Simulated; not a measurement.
{"formula": "KTl2V3F12", "space_group": "R-3m", "property": "magnetocrystalline anisotropy and orbital moments", "method": {"name": "r²SCAN with spin–orbit coupling, in the projected form, by second variation, without the spins' canting", "program": "dft", "known_error": "Our tests hardly cover such a crystal, and so don't give its error. r²SCAN has no unique form for spins that can tilt. On 60 random magnets with small cells, in the DFT code but with older PAW data and coarser k-meshes, the spin–orbit part in its multicollinear form, which we trust less, differed from the projected form's by a median of 21%, and had the other sign for 6."}, "notes": ["These values belong to the calculated collinear order, which may well not be the real one, and another order would have others.", "The anisotropy field is 2K/M, the magnetic hardness is √(K/μ₀M²), and the bound on the energy product is for a coercivity as large as that field.", "With so heavy an element, second variation can be a third off a self-consistent result.", "The anisotropy is for 0 K, and includes the dipolar energy. We haven't tested the orbital moments against measurements.", "The remaining notes are on the crystal's structure and ground state.", "In our tests on five chlorides and bromides, the gap in r²SCAN with a U was up to 1.5 eV too narrow. We have tested no fluoride, whose gap may be several eV too narrow.", "r²SCAN+U can choose the wrong magnetic order, or give one to a crystal that really has none."], "caution": "Some of these results are doubtful; see the notes after them.", "structure": {"cell": {"a": 7.506, "c": 17.456}, "sites": [["K", "3a", 0, 0, 0], ["Tl", "6c", 0, 0, 0.3769], ["V", "9d", 0.5, 0, 0.5], ["F", "18h", 0.1244, 0.8756, 0.1498], ["F", "18h", 0.1418, 0.8582, 0.7269]], "relaxed_in": "r²SCAN+U (U = 1 eV on V)", "starting_structure": "a calculated one from the Alexandria database"}, "values": {"anisotropy_constant_MJ_per_m3": 0.1, "anisotropy_energy_meV_per_magnetic_atom": 0.062, "easy_axis": "c", "direction_is_clear_of_the_known_error": null, "anisotropy_field_T": 1.1, "magnetic_hardness_parameter": 1.47, "bound_on_the_energy_product_kJ_per_m3": 12, "spin_magnetisation_T": 0.25, "orbital_moments_μB": {"spins along c": {"V": -0.043}, "spins along a": {"V": -0.028}}}, "ground_state": {"method": "r²SCAN+U", "program": "dft", "energy_above_hull_meV_per_atom": 5, "magnetic_order": "ferromagnetic", "kind_of_order_is_decided_in_this_method": false}, "notes_on_the_results": {"notes": ["These values may be far off, even in sign, since it is an insulator whose V has 2 of one spin's d orbitals, and none of the other's, over 80% full.", "Spin–orbit coupling is added to the collinear state by second variation. In r²SCAN the spin moments within atomic spheres are V 1.50 μB. This calculation leaves out the U, so its moments and gap differ from the ground state's. Without spin–orbit coupling, and on a rough k-mesh, the gap is about 0.6 eV.", "The easy axis comes out as c. Spins at right angles to it, along a, cost 0.062 meV per magnetic atom more, so K = 0.105 MJ/m³. In our tests on insulators semilocal functionals have missed by as much as this K, so which direction is easiest is in some doubt.", "In meV per magnetic atom, the energy along a less that along c is made of +0.073 from spin–orbit coupling in second variation and −0.011 from the dipolar fields between the atoms (without a sample's shape). Half the change in each element's spin–orbit energy is K +0.000, Tl −0.011, V +0.067, F +0.016. That splits what two elements cause together equally between them, and would add up to the first part if second order were exact.", "Orbital moments are means over a site's atoms, projected on orthogonalised (Löwdin) atomic orbitals, in second variation, and positive where parallel to the atom's spin.", "The dipolar part is summed over the spin density of the run without spin–orbit coupling. It leaves out each atom's field on itself, taking an atom to be all the points that lie nearest to it. With touching spheres as the atoms, it would be −0.013 meV per magnetic atom, in place of −0.011.", "In its projected form, r²SCAN sees the spin density only along the direction that is being tested, so a tilt of the spins away from that direction has no exchange field. Symmetry lets the spins cant when they lie along some of these directions. The projected form leaves out the energy of that canting, which can exceed the whole anisotropy, and reverse its sign. Second variation in the multicollinear form, which includes canting but can also give an ion a false anisotropy, above all one of spin ½, would make the whole energy along a less that along c −0.019 meV per magnetic atom, in place of +0.062, and a the easiest direction.", "The finest k-mesh has 512 points, with a smearing of 0.05 eV. The directions are compared by their free energies at that smearing. The PAW data and the cutoff, of 627 eV, are the defaults of the DFT code.", "The remaining notes are on the crystal's structure and ground state.", "The magnetic order is undecided, since the lowest states are too close to rank with confidence."]}, "run_times": {"this_property": ["r²SCAN single point, 2 runs (18 atoms, spin-polarised): 17 s (50 k-points) and 21 s (4×4×4 k-mesh) on 4 vCPUs (Intel Xeon).", "NumPy and SciPy, dipolar sum over the spin density: 20 s on 4 vCPUs (Intel Xeon).", "r²SCAN single point with force-theorem magnetic anisotropy, continued from the converged state, 2 runs (18 atoms, 4×4×4 k-mesh, 8×8×8 k-mesh for the non-self-consistent bands, spin-polarised): 2.1 to 3.1 min each on 4 vCPUs (Intel Xeon).", "Together these used 25 vCPU-minutes."]}}